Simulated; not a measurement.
{"material": "amorphous Si₅₀B₂₂Y₁₈Al₁₀ oxide", "nominal_atomic_percent": {"Al": 3.64, "B": 8.0, "O": 63.64, "Si": 18.18, "Y": 6.55}, "how_its_cells_were_made": "The learned potential PET-MAD-S 1.6 cooled 6 melts of about 99 atoms (starting temperature 4100 to 4400 K) at 110 to 120 K/ps, with its pressure corrected to DFT's, to 45% of their starting temperature, and then to 300 K in a few ps. VASP, in r²SCAN+rVV10 without spin, then relaxed each glass's atoms and volume at 0 K. Springs kept the hot anions from pairing. So fast a quench leaves more disorder than a real glass has, and the composition may really crystallise or unmix.", "cell": "Number 3 of 6. One cell's values scatter about the glass's.", "atoms_in_the_cell": {"Al": 4, "B": 8, "O": 63, "Si": 18, "Y": 6}, "structure": {"method": "A learned potential's quench, last relaxed in r²SCAN+rVV10 by our DFT code.", "cubic_cell_side_angstrom": 11.108, "positions_angstrom": {"Al": [[3.62, 4.85, 4.97], [1.82, 0.58, 6.51], [10.58, 1.15, 4.97], [4.4, 5.68, 7.92]], "B": [[10.11, 0.39, 2.21], [8.03, 6.82, 10.06], [1.56, 5.14, 8.59], [2.24, 6.19, 6.44], [2.82, 10.0, 10.25], [8.03, 8.89, 8.65], [10.52, 5.64, 3.05], [8.76, 11.0, 7.6]], "O": [[0.23, 3.83, 0.75], [5.45, 10.18, 1.98], [1.08, 1.99, 5.13], [0.18, 8.19, 5.7], [3.12, 1.68, 10.11], [2.16, 9.35, 4.3], [0.61, 5.72, 2.33], [0.56, 4.53, 9.24], [8.35, 8.1, 9.69], [4.75, 5.66, 3.96], [2.69, 1.04, 3.1], [1.35, 5.67, 7.37], [8.71, 7.92, 5.46], [8.89, 5.8, 10.01], [1.62, 10.64, 10.02], [1.6, 6.82, 10.67], [3.32, 6.93, 6.93], [6.04, 4.89, 8.28], [5.77, 8.04, 3.29], [5.68, 8.8, 10.89], [2.94, 5.22, 9.17], [8.46, 10.16, 8.65], [6.69, 1.36, 5.15], [6.17, 7.1, 5.67], [6.94, 3.62, 6.07], [8.29, 3.62, 8.28], [4.27, 6.52, 0.02], [6.76, 6.49, 10.5], [9.63, 0.88, 7.77], [9.3, 2.27, 5.5], [7.78, 3.31, 3.62], [10.0, 0.41, 3.54], [4.97, 7.25, 8.74], [9.51, 4.96, 2.44], [0.43, 1.81, 10.25], [1.53, 3.37, 2.98], [7.27, 8.36, 7.61], [4.99, 1.4, 8.27], [7.2, 10.23, 3.91], [5.35, 0.34, 10.73], [3.32, 9.93, 0.45], [8.15, 10.73, 6.36], [9.93, 10.39, 1.43], [3.37, 0.78, 5.74], [7.86, 8.84, 1.82], [10.03, 7.72, 0.92], [5.46, 10.19, 5.81], [10.04, 8.66, 3.38], [9.3, 2.88, 10.55], [0.33, 10.86, 5.74], [3.51, 3.15, 4.56], [4.13, 4.46, 6.64], [2.16, 9.79, 6.85], [3.62, 9.63, 9.25], [7.37, 5.94, 3.61], [2.17, 5.79, 5.16], [5.48, 2.93, 10.4], [7.2, 4.46, 1.35], [2.63, 4.75, 0.86], [10.42, 1.58, 1.6], [8.12, 5.87, 6.93], [1.46, 1.42, 8.01], [10.36, 6.2, 4.27]], "Si": [[1.37, 4.37, 1.79], [7.6, 7.3, 6.42], [1.73, 1.08, 9.59], [4.94, 10.11, 0.38], [1.19, 9.43, 5.57], [5.38, 7.34, 10.3], [7.33, 4.53, 7.4], [2.84, 5.86, 10.78], [9.51, 8.88, 1.85], [2.25, 2.3, 3.98], [6.64, 9.29, 2.73], [7.81, 2.62, 5.06], [7.9, 4.67, 2.73], [5.98, 6.63, 4.09], [10.58, 2.46, 0.3], [6.88, 10.81, 5.39], [10.11, 7.74, 4.68], [4.77, 1.63, 9.86]], "Y": [[4.19, 8.96, 7.37], [10.26, 2.77, 8.47], [10.76, 6.03, 11.06], [7.27, 4.03, 10.41], [3.79, 10.59, 3.92], [4.79, 2.33, 6.4]]}}, "density": {"method": "The volume that VASP's r²SCAN+rVV10 gave after the learned potential's quench.", "known_error": "It was 4% from the measured density (root mean square) in 45 oxide glasses and dense films.", "g_per_cm3": 2.72}, "thermal_conductivity": {"method": "Calculated by the harmonic theory of Allen and Feldman, in r²SCAN+rVV10 without spin, by our plane-wave PAW DFT code. That relaxed the cell's atoms again at its volume, to 0.003 eV/Å, and found its force constants by perturbation theory, at 500 eV and Γ. They were interpolated to 4×4×4 wavevectors, with the long-ranged forces of the Born charges. A mode's diffusivity sums its couplings to the others by the heat flux, and we gave that sum's delta function a Gaussian's standard deviation of 1.5 meV, which is four spacings of the lower half of the modes. The modes have Bose–Einstein statistics, and the structure is frozen at every temperature. Anharmonicity, the long free paths of sound waves, any electrons' heat and a film's interfaces are left out.", "known_error": "It usually reads low, and it failed its check on films. For about 55 bulk oxide glasses at room temperature, it gave a median 0.8 of the measured value, and 0.65 to 1.1 for eight in ten. About a quarter of those were measured as diffusivities, which we multiplied by our own heat capacities. For 19 oxide and nitride films the median was 0.8 too, but that range was 0.5 to 1.6, and it predicted the changes between one laboratory's films no better than assuming none. In–Zn and In–Ga–Zn oxides read 0.45 to 0.75, and no oxide of Hf or Zr could be checked. Other temperatures are nearly unchecked, and the cold values can be much lower still, as Si₃N₄'s was at 100 K.", "at_300_k_w_per_m_k": 0.716, "along_x_y_and_z_at_300_k_w_per_m_k": [0.671, 0.804, 0.672], "by_temperature_w_per_m_k": {"100 K": 0.383, "150 K": 0.513, "200 K": 0.603, "250 K": 0.667, "300 K": 0.716, "400 K": 0.782, "500 K": 0.824, "600 K": 0.852}}, "dielectric_response": {"method": "Perturbation theory in r²SCAN+rVV10 by our DFT code, on a shifted 2×2×2 mesh, with the ions' part from the harmonic modes at Γ. One soft mode can dominate that part in a cell.", "known_error": "These weren't themselves checked against measurements. In 356 oxide cells both constants were a median 2% above those of a method in VASP, whose static constant erred by about 25% against measured oxides. That one was 1.6 to 1.8 times too high for five of nine films with much La or Zr, and only 0.4 to 0.6 of the four highest measured constants, those of Nb₂O₅, SrTa₂O₆, LaLuO₃ and a bismuth borate.", "electronic_dielectric_constant": 2.45, "static_dielectric_constant": 5.84, "mean_born_charges_e": {"Al": 2.69, "B": 2.23, "O": -1.72, "Si": 3.26, "Y": 3.51}}, "run_times": ["r²SCAN+rVV10 relaxation, perturbation theory with a field and Allen–Feldman sums in our DFT code (99 atoms): 392 s on 16 vCPUs (AMD EPYC)."]}